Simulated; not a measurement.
{"formula": "Zr2Fe3Sn", "space_group": "P6_3/mmc", "property": "relaxed structure and formation energy", "method": {"name": "r²SCAN", "program": "dft", "known_error": "On magnetic metals in our tests, it missed measured formation enthalpies by 0.08 eV per atom and volumes by 2% on average. Its competing phases and elements may have used any of our builds. Put on one zero, their energies agreed within 0.13 meV per atom in nine of ten, but about one magnetic run in fifty ended in another state."}, "notes": ["A learned potential took the relaxation's first steps, and DFT finished it. No distortion of lower symmetry was looked for, except any that an order of spins or orbitals brings, so the crystal may be unstable against one.", "The values with spin–orbit coupling rest on a further run, with no atom moved and the spins started along c. All the others leave it out.", "The hull is built from a list of measured and predicted phases of these elements, in the same method. Most of those were relaxed by a learned potential and then loosely by DFT, which in a few left the potential's cell as it was.", "In our tests the cohesive energies of 22 transition metals missed by 0.4 eV per atom on average, and a compound carries its elements' errors in proportion.", "The states at the Fermi level are averaged over about 0.1 eV.", "Our list of phases has no other structure of this formula, so none was compared.", "r²SCAN puts the magnetic metals Cr, Fe and Co too low in energy beside many of their compounds, so one that has been made can seem unstable, most of all where that element is among its competing phases. In our tests, the formation energies of CoSb, Co₂P, Zr₂Co, HfCo₂, FeGe, FeSi and Cr₃Si lay about 0.1 to 0.2 eV per atom above measured ones, but those of Pt's alloys with Cr or Fe (CrPt₃, FePt, FePt₃ and Fe₃Pt) lay about as far below. r²SCAN puts grey tin, the reference for Sn, about 0.1 eV per atom too far below white tin, the metal (against the real difference in Mehl et al., arXiv:2010.07168). So a metal's formation energy can be about 0.1 eV too high for each Sn atom, as our fit to measured intermetallics also finds, with a wide scatter. That changes its energy above the hull only where elemental Sn is a competing phase.", "r²SCAN can give a metal moments that are too large, or that the real one lacks, and can choose the wrong order."], "structure": {"cell": {"a": 5.156, "c": 8.599}, "sites": [["Zr", "4f", "1/3", "2/3", 0.0674], ["Fe", "6h", 0.8233, 0.6466, 0.25], ["Sn", "2a", 0, 0, 0]], "relaxed_in": "r²SCAN", "before_relaxation": {"source": "a guess, made by putting other elements into another crystal's structure, and relaxing or resizing it with learned potentials", "space_group": "P6_3/mmc", "cell": {"a": 5.214, "c": 8.51}, "sites": [["Zr", "4f", "1/3", "2/3", 0.0646], ["Fe", "6h", 0.821, 0.642, 0.25], ["Sn", "2a", 0, 0, 0]]}}, "values": {"formation_energy_eV_per_atom": -0.25, "energy_above_hull_meV_per_atom": 75, "cohesive_energy_eV_per_atom": 5.02, "band_gap_eV": 0.0, "states_at_fermi_level_per_eV_per_atom": 0.5, "unenhanced_sommerfeld_coefficient_mJ_per_K2_per_mol_of_atoms": 1.19, "density_g_per_cm3": 7.86, "volume_Å3_per_atom": 16.5, "magnetic_order": "ferrimagnetic", "kind_of_order_is_decided_in_this_method": true, "net_moment_μB_per_formula_unit": 4.76, "formation_energy_with_spin_orbit_eV_per_atom": -0.251, "band_gap_with_spin_orbit_eV": 0.0, "states_at_fermi_level_with_spin_orbit_per_eV_per_atom": 0.5, "dimensions_of_bonding": 3, "is_polar": false, "nearest_neighbours_Å": {"Fe–Fe": 2.42, "Fe–Sn": 2.67, "Zr–Fe": 3.02}, "neighbours": {"Zr": "9 Fe (6 at 3.02 and 3 at 3.07 Å), 3 Sn at 3.03 Å and 4 Zr (1 at 3.14 and 3 at 3.19 Å)", "Fe": "4 Fe (2 at 2.42 and 2 at 2.73 Å), 2 Sn at 2.67 Å and 6 Zr (4 at 3.02 and 2 at 3.07 Å) [icosahedron]", "Sn": "6 Fe at 2.67 Å and 6 Zr at 3.03 Å [icosahedron]"}, "lowest_mixture_of_other_formulas": [{"formula": "ZrFe5", "space_group": "F-43m", "share_of_atoms": 0.6, "formation_energy_eV_per_atom": -0.113, "structure_is_by_analogy": true}, {"formula": "Zr5Sn4", "space_group": "P6_3/mcm", "share_of_atoms": 0.24, "formation_energy_eV_per_atom": -0.65, "structure_is_from": "the Materials Project"}, {"formula": "Zr5Sn3", "space_group": "P6_3/mcm", "share_of_atoms": 0.16, "formation_energy_eV_per_atom": -0.633, "structure_is_from": "the Materials Project"}], "energy_above_that_mixture_meV_per_atom": 75}, "notes_on_the_results": {"notes": ["The formation energy is relative to ω-Zr (lower in r²SCAN than its usual form), ferromagnetic bcc Fe and grey Sn.", "The relaxed crystal is itself among the listed phases, one built by analogy with a form of Zr₂Fe₃Ge."]}, "run_times": {"relaxation_and_ground_state": ["The learned potential PET-OMat, first guess at the structure, which DFT may not use (12 atoms): 8 s on 4 vCPUs (Intel Xeon).", "r²SCAN single point, 2 runs (12 atoms, spin-polarised): 33 s (75 k-points) and 60 s (320 k-points, light settings) on 4 vCPUs (Intel Xeon).", "r²SCAN relaxation, 4 runs (12 atoms, 245 k-points, spin-polarised): from 13 s (6 steps) to 34 s (7 steps) on 16 vCPUs, summing to 81 s.", "r²SCAN single point, 5 runs (12 atoms): from 14 s (75 k-points, spin-polarised) to 37 s (320 k-points, spin-polarised, light settings) on 4 vCPUs, summing to 1.9 min.", "r²SCAN single point, 12 runs (spin-polarised): from 11 s (12 atoms, 8×8×8 k-mesh, light settings) to 86 s (48 atoms, 128 k-points, light settings) on 16 vCPUs, summing to 6.2 min.", "r²SCAN single point with band energies (12 atoms, 600 k-points, bands at 125 k-points, spin-polarised): 29 s on 16 vCPUs (AMD EPYC).", "r²SCAN single point with density of states (12 atoms, 144 k-points, 1,152-point k-mesh for the density of states, spin-polarised): 16 s on 16 vCPUs (Intel Xeon).", "r²SCAN+SOC single point with density of states (12 atoms, 144 k-points, 1,152-point k-mesh for the density of states): 39 s on 16 vCPUs (AMD EPYC).", "Together these used 2.6 vCPU-hours."]}}